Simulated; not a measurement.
{"formula": "NaCeAu2P2", "space_group": "P-3m1", "property": "Mössbauer parameters", "of": {"nucleus": "197Au"}, "method": {"name": "r²SCAN", "program": "dft", "known_error": "Those of linear gold(I) were 11 to 38% too small, and those of square-planar gold(III) up to 1.9 mm/s off, most of all where the measured one is near zero. These runs use the DFT code's usual PAW data, as the ground state did."}, "notes": ["The hyperfine field rests on the calculated magnetic order, leaves out its orbital and dipolar parts, which can be as large, and isn't given as a value. It has hardly been tested at this nucleus, and may be several times off.", "Spin–orbit coupling is left out, which can move the gradients at and beside Ce and Au. In our tests it moved some heavy elements' by next to nothing, and Bi's in Bi₂Se₃ by over half.", "The gradients are those of the magnetic state, whose order, uneven filling of the orbitals or slight distortion can give a site a gradient or an asymmetry that the structure's symmetry forbids.", "The line was fitted to shifts from −1.47 to +2.45 mm/s, so one outside that range may be further off.", "The remaining notes are on the crystal's structure and ground state.", "r²SCAN leaves the 4f electron of trivalent Ce at the Fermi level, which can make an insulator a metal. A partly filled 4f shell has several states in r²SCAN, and a calculation can end in one that is up to 0.1 eV per atom above the lowest.", "r²SCAN can give a metal moments that are too large, or that the real one lacks, and can choose the wrong order."], "caution": "The crystal's structure or ground state is in some doubt; see the notes after the results.", "structure": {"cell": {"a": 4.27, "c": 8.021}, "sites": [["Na", "1a", 0, 0, 0], ["Ce", "1b", 0, 0, 0.5], ["Au", "2d", "1/3", "2/3", 0.2409], ["P", "2d", "1/3", "2/3", 0.7306]], "relaxed_in": "r²SCAN", "starting_structure": "a calculated one, made by putting other elements into a structure from the Materials Project or the Crystallography Open Database and relaxing it with the learned potential PET-OMat"}, "values": {"sites": {"Au": {"isomer_shift_mm_per_s": null, "quadrupole_splitting_mm_per_s": 5.41, "Vzz_1e21_V_per_m2": 51.0, "asymmetry": 0, "Vzz_axis": "along c", "contact_hyperfine_field_T": null}}}, "ground_state": {"method": "r²SCAN", "program": "dft", "energy_above_hull_meV_per_atom": null, "magnetic_order": "ferromagnetic", "kind_of_order_is_decided_in_this_method": false}, "notes_on_the_results": {"notes": ["The parameters are for atoms at rest. Velocities are for the γ ray of 77.3 keV. The splitting has the sign of eQVzz, for the ground level's tabulated quadrupole moment Q of +547 mb (Stone, IAEA, INDC(NDS)-0833, 2021).", "At Au the isomer shift comes out as +2.93 mm/s.", "At Au the calculation gives a contact hyperfine field of −10.0 T, counted as positive along the crystal's net spin moment.", "By Löwdin's projections in the DFT code, Au's d orbitals hold 9.63 electrons, and dxy + dx²−y² − (dxz + dyz)/2 − dz² is −0.07, with z along the axis of Vzz. These counts move charge from anions to cations, so they compare only between sites with like neighbours, and to about 0.03 electron. A positive imbalance makes Vzz more positive, but uneven p orbitals, which aren't counted, often outweigh it.", "The isomer shift is against a source in Pt, from the density at the nucleus by a straight line that is fitted to the measured shifts of 12 sites. It misses those by nearly a fifth of their range, so the shift isn't given as a value.", "The remaining notes are on the crystal's structure and ground state.", "The magnetic order is undecided, since the lowest states are too close to rank with confidence.", "We don't give the energy above the hull, which is in doubt."]}, "run_times": {"this_property": ["r²SCAN single point with electric field gradients, 3 runs (6 atoms, 3,630 k-points, spin-polarised): 60 to 95 s each on 16 vCPUs (Intel Xeon), summing to 4.1 min.", "r²SCAN search for the lowest filling of the orbitals with electric field gradients (6 atoms, 3,630 k-points, spin-polarised): 1.9 min on 16 vCPUs (Intel Xeon).", "r²SCAN single point with electric field gradients on a coarser k-mesh as a check, 3 runs (6 atoms, 1,800 k-points, spin-polarised): 73 s to 5.1 min each on 4 vCPUs (Intel Xeon), summing to 8.1 min.", "r²SCAN search for the lowest filling of the orbitals with electric field gradients on a coarser k-mesh as a check (6 atoms, 1,800 k-points, spin-polarised): 2.5 min on 4 vCPUs (Intel Xeon).", "r²SCAN single point (6 atoms, 864 k-points, spin-polarised): 2.4 min on 4 vCPUs (Intel Xeon).", "Together these used 2.4 vCPU-hours."]}}